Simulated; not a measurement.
{"formula": "BaPbSn2Se4", "space_group": "P2/m", "property": "refractive index and optical absorption", "method": {"name": "r²SCAN with spin–orbit coupling, by independent particles, with the shift that would give HSE06's gap without the coupling, and without excitons, local fields or phonons", "program": "dft", "known_error": "In our tests it missed 15 measured gaps of compounds of Tl, Pb or Bi by 0.4 eV on average, mostly too low, and eight refractive indices were 4% too high."}, "notes": ["Each transition is smeared by 0.1 eV, which limits how well an onset is placed.", "The remaining notes are on the crystal's structure and ground state.", "The ground state's two gaps alone don't show whether spin–orbit coupling has inverted the bands.", "Without spin–orbit coupling, the gap in r²SCAN+rVV10 of a compound of Pb, Bi or Po can be far wider than the real one, as it is in PbTe and Bi₂Te₃.", "With spin–orbit coupling a gap in r²SCAN+rVV10 is usually too narrow, unless the bands are inverted, so it needn't be nearer the real one than the gap without."], "structure": {"cell": {"a": 7.572, "b": 4.376, "c": 7.612, "beta": 109.3}, "sites": [["Ba", "1a", 0, 0, 0], ["Pb", "1e", 0.5, 0.5, 0], ["Sn", "1f", 0, 0.5, 0.5], ["Sn", "1g", 0.5, 0, 0.5], ["Se", "2m", 0.2519, 0, 0.7378], ["Se", "2n", 0.2611, 0.5, 0.267]], "relaxed_in": "r²SCAN+rVV10", "starting_structure": "a calculated one from the Alexandria database"}, "values": {"refractive_index_at_long_wavelengths": 4.43, "electronic_permittivity": 19.7, "refractive_index_at_589_nm": 4.47, "refractive_index_at_589_nm_by_polarisation": {"at 30° from c": 4.4, "at 50° from a": 4.51, "along b": 4.53}, "birefringence_at_long_wavelengths": 0.095, "birefringence_at_589_nm": 0.13, "abbe_number": null, "onset_of_direct_absorption_at_1_per_μm_eV": 0.33, "onset_above_band_gap_eV": 0.01, "onset_of_direct_absorption_at_10_per_μm_eV": 1.36, "direct_absorption_at_589_nm_per_μm": 39, "efficiency_of_an_ideal_solar_cell_0.5_μm_thick_by_direct_absorption_percent": 5.2}, "ground_state": {"method": "r²SCAN+rVV10", "program": "dft", "energy_above_hull_meV_per_atom": 80, "magnetic_order": "none"}, "notes_on_the_results": {"notes": ["Every transition is moved up by 0.16 eV, which without the coupling would make the least direct gap 0.74 eV, as in HSE06. The coupling narrows r²SCAN's least direct gap by 0.42 eV, to 0.17 eV, which the shift makes 0.33 eV. It narrows r²SCAN's band gap by 0.42 eV, and the same change turns the 0.74 eV in HSE06 into 0.32 eV.", "Up to 7 eV, the mean ε₂, smoothed by 0.1 eV, has peaks of 18 at 2.4 eV and 18 at 3.1 eV.", "Light of 589 nm lies above the direct gap, so the index there is the real part of a complex one, which we haven't tested and which can change fast with the wavelength. The mean index doesn't rise from 656 nm to 486, where it is 4.34 and 3.75, so it has no Abbe number.", "Sunlight (AM1.5G) offers 68.7 mA/cm² above the band gap of 0.32 eV, of which a film 500 nm thick on a mirror, with no reflection at its front, absorbs 62.0. With only the radiative loss of a perfect absorber with that gap, a film's efficiency would be 5.2%.", "Without the coupling, by the same functional and shift, absorption would reach 1 per μm at 0.99 eV, which is 0.25 eV above its band gap of 0.74 eV; at 589 nm the absorption would be 29 per μm and the index 4.60; a film's efficiency would be 20.9%."]}, "run_times": {"this_property": ["r²SCAN single point, 2 runs (8 atoms): 14 s (48 k-points) and 25 s (144 k-points) on 4 vCPUs (Intel Xeon).", "r²SCAN single point with band energies (8 atoms, 96 k-points, bands at 134 k-points): 18 s on 16 vCPUs (Intel Xeon).", "r²SCAN single point with band energies (8 atoms, 96 k-points, bands at 10 k-points): 14 s on 4 vCPUs (Intel Xeon).", "HSE06 single point with band energies (8 atoms, 54 k-points, bands at 6 k-points): 28 s on 16 vCPUs (Intel Xeon).", "r²SCAN+SOC single point with band energies (8 atoms, 54 k-points, with a search for the band edges over many further k-points): 14 s on 16 vCPUs (Intel Xeon).", "r²SCAN+SOC ground state and band symmetries (8 atoms, 96 k-points): 98 s on 16 vCPUs (Intel Xeon).", "r²SCAN+SOC single point with independent-particle optics (8 atoms, 225 k-points, 1,800-point k-mesh for the optics, 212 bands): 11 min on 16 vCPUs (Intel Xeon).", "r²SCAN single point with independent-particle optics (8 atoms, 225 k-points, 1,800-point k-mesh for the optics, 106 bands): 2.0 min on 16 vCPUs (Intel Xeon).", "r²SCAN single point with independent-particle optics (8 atoms, 128 k-points, 106 bands, k·p interpolation between the k-points): 1.8 min on 4 vCPUs (Intel Xeon).", "Together these used 4.2 vCPU-hours."]}}